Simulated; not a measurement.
{"formula": "TmPO4", "space_group": "I4_1/amd", "property": "relaxed structure and ground state", "method": {"name": "B3LYP", "program": "our DFT code", "in_general": "The crystal is relaxed with density functional theory in our DFT code, a plane-wave PAW code, using B3LYP, a hybrid functional that was fitted to molecules, with a fifth of exact exchange, with spin. DFT starts from a learned potential's guess (PET-MAD or PET-OMat) where that lies near the starting structure, and from the starting structure too where the guess goes far. A few collinear magnetic orders are tried wherever a moment survives, and the relaxation keeps the starting symmetry unless such an order lowers it. All this is at 0 K, for perfectly ordered crystals, without zero-point energy, spin–orbit coupling, a Hubbard U or long-range dispersion forces. Here r²SCAN relaxes each crystal first and searches its magnetic orders. B3LYP then relaxes it again on a coarser k-mesh, and its energy is corrected to the usual mesh by the change that r²SCAN shows between the two. In HSE06, where we tested it, that leaves an error of about 2 meV per atom in an insulator, and up to 20 in a metal. Where both functionals give a crystal no moments and a gap of over 0.15 eV, and r²SCAN shows that the coarser mesh displaces its structure, that is corrected in the same way.", "caveats": ["Holding 4f in the core can leave false steps in formation energy against La and Lu, which keep it in the valence. We haven't measured them in B3LYP. A frozen 4f shell overstates the lanthanides' contraction. In our r²SCAN tests against measured cells, insulators' volumes were typically 2% too large with Pr or Nd and 1 to 2% too small with Dy to Tm, against 0.5% too large with Y, La or Lu.", "Our PAW files hold the 4f electrons of Tm in the core, as those of a trivalent ion, so its 4f moments and levels are left out unless a method treats that shell by name."]}, "notes": ["Tm is calculated as trivalent, with its 4f electrons held in the core, so their moment and levels are left out. Its PAW file is pslibrary's, regenerated by Quantum ESPRESSO 7.5's atomic code with an added f projector that was set by agreement with VASP.", "Holding 4f in the core can leave false steps in formation energy against La and Lu, which keep it in the valence. We haven't measured them in B3LYP. A frozen 4f shell overstates the lanthanides' contraction. In our r²SCAN tests against measured cells, insulators' volumes were typically 2% too large with Pr or Nd and 1 to 2% too small with Dy to Tm, against 0.5% too large with Y, La or Lu."], "values": {"volume_Å3_per_atom": 11.77, "density_g_per_cm3": 6.2, "formation_energy_eV_per_atom": -3.283, "band_gap_eV": 8.27, "least_direct_gap_eV": 8.27, "magnetic_order_without_4f_moments": "none"}, "structure": {"origin_choice": 2, "cell": {"a": 6.866, "c": 5.993}, "sites": [["Tm", "4a", 0, 0.75, 0.125], ["P", "4b", 0, 0.25, 0.375], ["O", "16h", 0, 0.0752, 0.2135]], "relaxed_in": "B3LYP", "starting_structure": "a measured one from the Crystallography Open Database", "before_relaxation": {"space_group": "I4_1/amd", "origin_choice": 2, "cell": {"a": 6.829, "c": 5.98}, "sites": [["Tm", "4a", 0, 0.75, 0.125], ["P", "4b", 0, 0.25, 0.375], ["O", "16h", 0, 0.072, 0.213]]}}, "measured": ["Measured at an unlisted temperature: a = 6.829 Å and c = 5.980 Å (Ni et al., American Mineralogist 80, 21, 1995; COD 9001659). The relaxed volume is 1.3% larger. In the measured cell, the relaxed fractional coordinates put every atom within 0.03 Å of its measured place."], "notes_on_the_results": {"notes": ["Relaxed TmPO₄: space group I4_1/amd, 12 atoms in the primitive cell, 11.77 Å³ per atom, 6.20 g/cm³", "Neighbours: Tm has 8 O (4 at 2.29 and 4 at 2.36 Å) [distorted TmO₈ triangular dodecahedron]. P has 4 O at 1.54 Å. O has 1 P at 1.54 Å and 2 Tm at 2.29 and 2.36 Å. The shortest Tm–Tm distance is 3.75 Å.", "Formation energy: −3.283 eV per atom, from hcp Tm (space group P6_3/mmc, with weak ferrimagnetic 5d moments in B3LYP), black P (space group Cmce; measured enthalpies start from red P or else from white P, which lies higher) and O₂ molecules.", "Magnetism: no moments. Tm's 4f moment is left out, since its 4f electrons are held in the core.", "r²SCAN had relaxed the crystal to 11.47 Å³ per atom.", "Band gap (B3LYP): 8.27 eV, direct, at Γ. On this structure r²SCAN's gap is 6.79 eV, and direct."]}, "run_times": {"this_calculation": ["Our DFT code, r²SCAN single point, 4 runs (12 atoms): from 4 s (3×3×3 k-mesh) to 7 s (4×4×4 k-mesh, spin-polarised) on 4 vCPUs (AMD EPYC), summing to 23 s.", "Our DFT code, r²SCAN relaxation (12 atoms, 4×4×4 k-mesh, 6 steps): 7 s on 4 vCPUs (AMD EPYC).", "Our DFT code, B3LYP relaxation (12 atoms, 3×3×3 k-mesh, 6 steps): 46 s on 16 vCPUs (AMD EPYC).", "Our DFT code, r²SCAN single point with band energies, 2 runs (12 atoms, 4×4×4 k-mesh): 5 s (bands at 3 k-points) and 7 s (bands at 50 k-points) on 4 vCPUs (AMD EPYC).", "Our DFT code, B3LYP single point with band energies (12 atoms, 32 k-points, bands at 1 k-point): 13 s on 16 vCPUs (AMD EPYC).", "Together these used 19 vCPU-minutes."]}}